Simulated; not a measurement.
{"material": "A free film of monoclinic (P2₁/c) Hf0.5Zr0.5O2 with (-111) faces, 6 layers of cations thick, at its crystal's own lattice, bare, doped with 1 × (2 Dy for Hf and 1 O vacancy) in the cell", "series": ["A free film of monoclinic (P2₁/c) Hf0.5Zr0.5O2 with (-111) faces, 6 layers of cations thick, at its crystal's own lattice, bare, doped with 1 × (a dopant's neutral group) in the cell. What changes is the dopant.", "A free film of a compound in the phase monoclinic (P2₁/c) with (-111) faces, 6 layers of cations thick, at its crystal's own lattice, bare, doped with 1 × (2 Dy for the host's cation and 1 O vacancy) in the cell. What changes is the compound.", "A free film of Hf0.5Zr0.5O2, 6 layers of cations thick, with 4 in each, at its crystal's own lattice, doped with 1 × (2 Dy for Hf and 1 O vacancy) in the cell. What changes is the phase and its face."], "method": "Plane-wave PAW DFT in VASP 6.6.1, with static nuclei and a 600 eV cutoff, on a neutral periodic film of Zr12Hf10Dy2O47 with 14 Å of vacuum and a dipole correction. It was cut from the crystal's r²SCAN+rVV10 structure (indexed on a cell of 5.107, 5.209 and 5.268 Å at 90.0°, 99.2° and 90.0°), with a face of 6.726 × 7.295 Å at 63.6°. Hf and Zr fill alternate planes, which cross the film. The 4f shell of Dy is held in the core. Energies are on a 1×2 k-mesh that is shifted off Γ. Levels are on a 2×2 one with Γ, which can miss a band's edge, and so are HSE06's energies, as differences from r²SCAN+rVV10's. One-shot HSE06 is HSE06's energy and levels on r²SCAN+rVV10's orbitals, without self-consistency. There is no vibrational energy, substrate or electrode. The cell has 24 cation sites, 4 in each layer, so the dopants aren't dilute. At each depth the learned potential PET-MAD, with an electrostatic term of ours, searched their sites and surroundings, from the undoped film's r²SCAN+rVV10 structure. The dopants stay in the named layers of cations, or for an anion beside them, and anything that only balances their charge may lie about a layer further. The middle is only 2 layers under a face's, so it isn't the bulk. It is both central layers, which dopants may share, so the sign of the vacuum's step there can depend on which the search took. A dopant may also take a Zr's place, and that Zr then takes a nearby Hf's in its layer. r²SCAN+rVV10 relaxed the lowest few, with every atom free and steps from PET-MAD, and the other functionals' values are single points on the lowest that keeps the phase, or failing that the lowest. For the solution energy the undoped film takes up 2 cations of bixbyite Dy2O3 and gives off 2 cations of monoclinic HfO2. By our own mark, a doped film keeps its phase if the bonds of the half of its cations that lie furthest from the dopants are, as vectors, within 0.16 Å of the undoped film's on average.", "known_errors": ["r²SCAN+rVV10's segregation energies, against 4 estimated from annealed surfaces (Y in ZrO2 and Al2O3, Ca in MgO and Mg in Al2O3): 143% off on average (our mark is 50%), and 3 are too large in size; 4 of 4 have the right sign. This missed our marks. Their trends across dopants, and the solution energies, are unchecked.", "The crystals' ionisation energies in HSE06, one-shot or self-consistent, against 9 from photoemission on oxides and GaN: 7% off on average (our mark is 10%), and 3 are too large in size; the changes between them are 71% off (mark 50%), and 24 of 27 go the right way. This missed our marks.", "A search with twice the effort, from another seed, found a lower form, by over 0.05 eV a cell, in 3 of 35 of the dopants' depths that keep their phase. The largest gain was 1.05 eV a cell, or 70% of their mean solution energy.", "In PBEsol, Quantum ESPRESSO's energies for each area differ from VASP's by 1.1% on average, in 82 of our bare films.", "On average over the 306 of our bare Hf0.5Zr0.5O2 films that had both, one-shot HSE06 differs from self-consistent HSE06 by 0.2% in the energy for each area, +0.05 eV (+0.6%) in the ionisation energy and +0.13 eV (+2.4%) in the gap.", "A dopant's own empty level may be further off. One-shot gaps are wider than self-consistent ones by 10% in TiO2, 32% in CeO2, and within 5% of them in our other compounds that had both.", "A doped film often has several nearly tied forms, and which is lowest can change the vacuum's step by 1 eV, or as much as its whole size."], "doubts": ["Some of these results are doubtful; see the notes after them."], "thickness_at_the_crystal's_density_nm": 1.89, "segregation_energy_eV_per_Dy": {"about": "The film's energy with the dopants there, over that with them in its middle.", "in the top layer": {"r²SCAN+rVV10": -1.091, "r²SCAN": -1.034, "PBEsol": -0.984, "LDA": -1.052, "one-shot HSE06": -1.002, "methods_agree_on_the_sign": "yes"}, "in the second layer": {"r²SCAN+rVV10": -0.551, "r²SCAN": -0.472, "PBEsol": -0.486, "LDA": -0.628, "one-shot HSE06": -0.456, "methods_agree_on_the_sign": "yes"}}, "about_the_edges": "Against the vacuum beside each face. The film's own edges are its last filled and first empty levels, wherever in the film they lie.", "the_undoped_film's_own_edges_eV": {"r²SCAN+rVV10": {"top": {"ionisation_energy": 6.82, "electron_affinity": 2.87}, "bottom": {"ionisation_energy": 6.84, "electron_affinity": 2.89}, "gap": 3.95}, "one-shot HSE06": {"top": {"ionisation_energy": 7.57, "electron_affinity": 2.43}, "bottom": {"ionisation_energy": 7.59, "electron_affinity": 2.44}, "gap": 5.15}}, "about_the_sites": "Coordinations are Hoppe's effective ones, with their weighted bond lengths, and charges are Bader's. A vacancy's place is the undoped film's O site that is left over when the others are paired with the doped film's anions. Those often move so that two or more sites share the vacancy, and another of them, a few Å away, could then as well have been given.", "with_the_dopants": {"in the top layer": {"search": "PET-MAD relaxed 802 starts, of which 1 left the phase, and r²SCAN+rVV10 relaxed 2. Of PET-MAD's starts, 6 came from the forms that like dopants or hosts take. The others ended +0.27 eV from this one.", "r²SCAN+rVV10_change_in_the_bonds_far_from_them_A": 0.01, "that_change_in_each_layer_from_the_top_A": [0.45, 0.08, 0.02, 0.01, 0.0, 0.0], "solution_energy_eV_per_Dy": {"r²SCAN+rVV10": -0.363, "r²SCAN": -0.325, "PBEsol": -0.328, "LDA": -0.392, "one-shot HSE06": -0.335, "methods_agree_on_the_sign": "yes"}, "change_from_the_undoped_film_in_the_top's_vacuum_over_the_bottom's_eV": {"r²SCAN+rVV10": -1.08, "r²SCAN": -1.08, "PBEsol": -1.04, "LDA": -1.04}, "the_film's_own_edges_eV": {"r²SCAN+rVV10": {"top": {"ionisation_energy": 5.74, "electron_affinity": 1.83}, "bottom": {"ionisation_energy": 6.84, "electron_affinity": 2.93}, "gap": 3.91}, "one-shot HSE06": {"top": {"ionisation_energy": 6.49, "electron_affinity": 1.5}, "bottom": {"ionisation_energy": 7.59, "electron_affinity": 2.6}, "gap": 4.99}}, "r²SCAN+rVV10_sites": [{"what": "Dy", "depth_under_the_top_layer_A": -0.25, "coordination": 5.9, "bond_A": 2.285, "bader_charge_e": 2.12}, {"what": "Dy", "depth_under_the_top_layer_A": -0.38, "distances_to_those_before_A": [3.5], "coordination": 5.0, "bond_A": 2.215, "bader_charge_e": 2.1}, {"what": "O vacancy", "depth_under_the_top_layer_A": -1.2, "distances_to_those_before_A": [3.77, 2.13]}]}, "in the second layer": {"search": "PET-MAD relaxed 1034 starts, of which 0 left the phase, and r²SCAN+rVV10 relaxed 4. Of PET-MAD's starts, 10 came from the forms that like dopants or hosts take. The others ended +0.30, +0.37 and +0.52 eV from this one.", "r²SCAN+rVV10_change_in_the_bonds_far_from_them_A": 0.08, "that_change_in_each_layer_from_the_top_A": [0.8, 0.48, 0.24, 0.12, 0.06, 0.05], "solution_energy_eV_per_Dy": {"r²SCAN+rVV10": 0.176, "r²SCAN": 0.237, "PBEsol": 0.17, "LDA": 0.031, "one-shot HSE06": 0.211, "methods_agree_on_the_sign": "yes"}, "change_from_the_undoped_film_in_the_top's_vacuum_over_the_bottom's_eV": {"r²SCAN+rVV10": -0.39, "r²SCAN": -0.39, "PBEsol": -0.37, "LDA": -0.37}, "the_film's_own_edges_eV": {"r²SCAN+rVV10": {"top": {"ionisation_energy": 6.41, "electron_affinity": 2.35}, "bottom": {"ionisation_energy": 6.81, "electron_affinity": 2.75}, "gap": 4.07}, "one-shot HSE06": {"top": {"ionisation_energy": 7.16, "electron_affinity": 1.89}, "bottom": {"ionisation_energy": 7.56, "electron_affinity": 2.29}, "gap": 5.27}}, "r²SCAN+rVV10_sites": [{"what": "Dy", "depth_under_the_top_layer_A": 2.9, "coordination": 7.1, "bond_A": 2.299, "bader_charge_e": 2.12}, {"what": "Dy", "depth_under_the_top_layer_A": 2.94, "distances_to_those_before_A": [3.64], "coordination": 7.0, "bond_A": 2.282, "bader_charge_e": 2.12}, {"what": "O vacancy", "depth_under_the_top_layer_A": -0.44, "distances_to_those_before_A": [4.96, 4.52]}]}, "in the middle": {"search": "PET-MAD relaxed 857 starts, of which 7 left the phase, and r²SCAN+rVV10 relaxed 5. Of PET-MAD's starts, 9 came from the forms that like dopants or hosts take. The others ended +0.00, +0.00, +0.19 and +0.20 eV from this one.", "r²SCAN+rVV10_change_in_the_bonds_far_from_them_A": 0.08, "that_change_in_each_layer_from_the_top_A": [0.11, 0.15, 0.35, 0.27, 0.03, 0.01], "solution_energy_eV_per_Dy": {"r²SCAN+rVV10": 0.728, "r²SCAN": 0.709, "PBEsol": 0.656, "LDA": 0.659, "one-shot HSE06": 0.667, "methods_agree_on_the_sign": "yes"}, "change_from_the_undoped_film_in_the_top's_vacuum_over_the_bottom's_eV": {"r²SCAN+rVV10": -0.16, "r²SCAN": -0.16, "PBEsol": -0.12, "LDA": -0.12}, "the_film's_own_edges_eV": {"r²SCAN+rVV10": {"top": {"ionisation_energy": 6.67, "electron_affinity": 3.02}, "bottom": {"ionisation_energy": 6.84, "electron_affinity": 3.2}, "gap": 3.65}, "one-shot HSE06": {"top": {"ionisation_energy": 7.42, "electron_affinity": 2.59}, "bottom": {"ionisation_energy": 7.6, "electron_affinity": 2.77}, "gap": 4.83}}, "r²SCAN+rVV10_sites": [{"what": "Dy", "depth_under_the_top_layer_A": 9.97, "coordination": 5.9, "bond_A": 2.218, "bader_charge_e": 2.08}, {"what": "Dy", "depth_under_the_top_layer_A": 6.52, "distances_to_those_before_A": [4.01], "coordination": 6.9, "bond_A": 2.296, "bader_charge_e": 2.13}, {"what": "O vacancy", "depth_under_the_top_layer_A": 8.32, "distances_to_those_before_A": [2.14, 3.72]}]}}, "r²SCAN+rVV10_structure_with_the_dopants_in_the_top_layer": {"cell_A": [[6.726, 0.0, 0.0], [3.239, 6.537, 0.0], [0.0, 0.0, 31.9]], "fractional_positions": {"O": "0.3456 0.4967 0.7813; 0.8276 0.9722 0.7801; 0.1008 0.1623 0.7718; 0.8098 0.5577 0.7632; 0.4827 0.1697 0.7291; 0.0435 0.6983 0.7206; 0.4316 0.8024 0.7158; 0.7890 0.2368 0.6933; 0.1432 0.3558 0.6810; 0.7069 0.8807 0.6714; 0.3900 0.5241 0.6580; 0.1162 0.9002 0.6472; 0.7912 0.5504 0.6317; 0.3523 0.0742 0.6268; 0.7119 0.1907 0.6141; 0.0940 0.5952 0.5915; 0.4511 0.7231 0.5815; 0.0070 0.2480 0.5746; 0.6949 0.8928 0.5608; 0.4178 0.2679 0.5466; 0.0959 0.9178 0.5331; 0.6581 0.4406 0.5268; 0.0116 0.5635 0.5144; 0.3985 0.9622 0.4941; 0.7563 0.0897 0.4824; 0.3125 0.6150 0.4754; 0.9989 0.2602 0.4615; 0.7217 0.6342 0.4472; 0.4006 0.2847 0.4344; 0.9623 0.8076 0.4281; 0.3168 0.9310 0.4159; 0.7005 0.3311 0.3947; 0.0631 0.4551 0.3836; 0.6155 0.9836 0.3767; 0.3062 0.6257 0.3633; 0.0267 0.0033 0.3487; 0.7088 0.6527 0.3354; 0.2668 0.1766 0.3286; 0.6224 0.2881 0.3163; 0.0157 0.6938 0.2967; 0.3675 0.8293 0.2859; 0.9194 0.3551 0.2795; 0.6015 0.9960 0.2561; 0.3334 0.3565 0.2455; 0.0253 0.0294 0.2358; 0.5657 0.5390 0.2326; 0.9409 0.6687 0.2187", "Dy": "0.1889 0.8310 0.7647; 0.7106 0.2982 0.7606", "Zr": "0.1612 0.3852 0.7485; 0.7090 0.8420 0.7374; 0.0353 0.6607 0.6535; 0.9868 0.2132 0.6429; 0.3363 0.0311 0.5570; 0.2965 0.5810 0.5425; 0.6418 0.3970 0.4575; 0.5989 0.9469 0.4443; 0.9458 0.7664 0.3588; 0.9026 0.3182 0.3456; 0.2442 0.1330 0.2634; 0.1956 0.6832 0.2457", "Hf": "0.5096 0.2164 0.6642; 0.4664 0.7663 0.6511; 0.8105 0.5827 0.5645; 0.7709 0.1326 0.5512; 0.1166 0.9503 0.4656; 0.0746 0.5006 0.4523; 0.4202 0.3169 0.3674; 0.3835 0.8628 0.3527; 0.7318 0.6826 0.2641; 0.6846 0.2410 0.2551"}}, "notes_on_the_results": {"doubts": ["With the dopants in the second layer, the O vacancy has ended at or partly at the top face, so the values there include its own segregation."]}, "run_times": ["a crystal's r²SCAN+rVV10 relaxation in VASP, with steps from PET-MAD, 2 runs (12 atoms): 255 to 473 s each on 16 vCPUs (AMD EPYC).", "a search of the faces with the learned potential PET-MAD, 2 runs (72 atoms): 281 to 416 s each on 16 vCPUs (AMD EPYC, Intel Xeon).", "a film's r²SCAN+rVV10 relaxation in VASP, with steps from PET-MAD, 12 runs (71 to 72 atoms): 826 to 2,151 s each on 16 vCPUs (AMD EPYC, Intel Xeon).", "a search of the dopants' sites with the learned potential PET-MAD, 12 runs (71 atoms): 223 to 893 s each on 32 vCPUs (AMD EPYC, Intel Xeon).", "a search of the dopants' sites with the learned potential PET-MAD, 5 runs (71 atoms): 25 to 133 s each on 8 vCPUs (AMD EPYC, Intel Xeon).", "a film's single points in VASP, in r²SCAN+rVV10, r²SCAN, PBEsol and the LDA, with Bader's charges by critic2, 4 runs (71 to 72 atoms): 1,277 to 1,594 s each on 16 vCPUs (AMD EPYC, Intel Xeon).", "a film's one-shot HSE06 single point in VASP, after one in r²SCAN+rVV10, 4 runs (71 to 72 atoms): 932 to 2,081 s each on 32 vCPUs (AMD EPYC, Intel Xeon).", "a crystal's single points in VASP, in r²SCAN+rVV10, r²SCAN, PBEsol and the LDA, with Bader's charges by critic2 (12 atoms): 233 s on 8 vCPUs (AMD EPYC).", "a crystal's one-shot HSE06 single point in VASP, after one in r²SCAN+rVV10, 2 runs (12 atoms): 135 to 269 s each on 8 vCPUs (AMD EPYC).", "a crystal's r²SCAN+rVV10 relaxation in VASP, with steps from PET-MAD (40 atoms): 1,267 s on 32 vCPUs (AMD EPYC).", "a crystal's single points in VASP, in r²SCAN+rVV10, r²SCAN, PBEsol and the LDA, with Bader's charges by critic2 (40 atoms): 959 s on 32 vCPUs (AMD EPYC).", "a crystal's one-shot HSE06 single point in VASP, after one in r²SCAN+rVV10 (40 atoms): 562 s on 16 vCPUs (AMD EPYC).", "a crystal's single points in VASP, in r²SCAN+rVV10, r²SCAN, PBEsol and the LDA, with Bader's charges by critic2 (12 atoms): 176 s on 16 vCPUs (AMD EPYC)."]}